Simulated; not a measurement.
{"formula": "C16H14F2O3S", "space_group": "P1", "property": "spin–orbit splittings at the band edges", "method": {"name": "r²SCAN with spin–orbit coupling", "program": "dft", "known_error": "In our tests on 11 semiconductors with no atom heavier than tellurium, r²SCAN's split-off energies were typically 5% under the measured ones (in Carrier and Wei, arXiv:cond-mat/0403409), while its gaps are usually too narrow, and its spin splittings have had only one test against measurement (Sakano et al., arXiv:1205.3005)."}, "notes": ["The bands, and so the gap, were made self-consistent with spin–orbit coupling, with no atom moved.", "Coordinates of k are in the reciprocal axes of the conventional cell.", "The remaining notes are on the crystal's structure and ground state.", "In a crystal of molecules, the gap in r²SCAN+rVV10 was typically 35 to 45% narrower than by G₀W₀ in our tests."], "values": {"r²SCAN_gap_without_the_coupling_eV": 2.96, "r²SCAN_gap_with_the_coupling_eV": 2.96, "valence_top_at": "zone-boundary point k = (0, 0.5, 0)", "conduction_bottom_at": "zone-boundary point k = (0, 0.5, −0.5)", "valence_spin_splitting_meV": 0, "valence_spin_splitting_coefficient_α_eV_Å": "under 0.05", "conduction_spin_splitting_meV": 0, "conduction_spin_splitting_coefficient_α_eV_Å": "under 0.05"}, "structure": {"cell": {"a": 7.841, "b": 8.449, "c": 11.109, "alpha": 90.04, "beta": 81.22, "gamma": 69.42}, "sites": [["C", "1a", 0, 0, 0], ["C", "1a", 0.0005, 0.0331, 0.1341], ["C", "1a", 0.0233, 0.9012, 0.7531], ["C", "1a", 0.0319, 0.7106, 0.4165], ["C", "1a", 0.0703, 0.8303, 0.958], ["C", "1a", 0.0569, 0.5108, 0.6106], ["C", "1a", 0.0864, 0.7807, 0.8362], ["C", "1a", 0.2047, 0.618, 0.4454], ["C", "1a", 0.2187, 0.5157, 0.5435], ["C", "1a", 0.2188, 0.0676, 0.4785], ["C", "1a", 0.3163, 0.8855, 0.1535], ["C", "1a", 0.3205, 0.413, 0.0924], ["C", "1a", 0.3384, 0.3219, 0.1964], ["C", "1a", 0.4407, 0.1501, 0.8134], ["C", "1a", 0.4457, 0.1029, 0.6925], ["C", "1a", 0.479, 0.4222, 0.024], ["C", "1a", 0.51, 0.2463, 0.2325], ["C", "1a", 0.5098, 0.8842, 0.5213], ["C", "1a", 0.5162, 0.0298, 0.8939], ["C", "1a", 0.5212, 0.9344, 0.6497], ["C", "1a", 0.5951, 0.8623, 0.85], ["C", "1a", 0.5971, 0.8115, 0.7306], ["C", "1a", 0.6528, 0.343, 0.0548], ["C", "1a", 0.6685, 0.2569, 0.163], ["C", "1a", 0.6931, 0.8012, 0.4348], ["C", "1a", 0.77, 0.275, 0.4171], ["C", "1a", 0.7631, 0.6694, 0.2339], ["C", "1a", 0.8531, 0.1881, 0.2067], ["C", "1a", 0.869, 0.7034, 0.4829], ["C", "1a", 0.8827, 0.6016, 0.5836], ["C", "1a", 0.9394, 0.1228, 0.9154], ["C", "1a", 0.9481, 0.0694, 0.7954], ["H", "1a", 0.021, 0.795, 0.3423], ["H", "1a", 0.0281, 0.8677, 0.6581], ["H", "1a", 0.1128, 0.7344, 0.023], ["H", "1a", 0.1458, 0.6475, 0.8073], ["H", "1a", 0.1635, 0.1702, 0.4199], ["H", "1a", 0.1577, 0.1101, 0.5735], ["H", "1a", 0.1821, 0.96, 0.4528], ["H", "1a", 0.189, 0.4669, 0.0613], ["H", "1a", 0.2168, 0.3082, 0.249], ["H", "1a", 0.2746, 0.8002, 0.2161], ["H", "1a", 0.3292, 0.6273, 0.393], ["H", "1a", 0.3504, 0.4486, 0.5713], ["H", "1a", 0.3638, 0.8223, 0.0621], ["H", "1a", 0.3755, 0.2822, 0.8446], ["H", "1a", 0.3876, 0.1973, 0.6302], ["H", "1a", 0.4291, 0.9121, 0.1848], ["H", "1a", 0.4394, 0.7924, 0.5276], ["H", "1a", 0.5205, 0.1785, 0.3153], ["H", "1a", 0.5141, 0.0631, 0.9884], ["H", "1a", 0.6348, 0.3657, 0.406], ["H", "1a", 0.7069, 0.6028, 0.176], ["H", "1a", 0.7199, 0.9056, 0.3864], ["H", "1a", 0.7594, 0.2221, 0.5061], ["H", "1a", 0.7583, 0.7897, 0.1942], ["H", "1a", 0.866, 0.3439, 0.4119], ["H", "1a", 0.9119, 0.2885, 0.2014], ["H", "1a", 0.9075, 0.5909, 0.236], ["H", "1a", 0.9822, 0.9231, 0.1793], ["O", "1a", 0.1712, 0.0432, 0.1551], ["O", "1a", 0.4128, 0.0256, 0.4586], ["O", "1a", 0.5603, 0.5497, 0.6176], ["O", "1a", 0.6523, 0.6969, 0.3503], ["O", "1a", 0.8351, 0.1372, 0.3281], ["O", "1a", 0.9756, 0.3929, 0.0183], ["S", "1a", 0.6892, 0.5885, 0.6885], ["S", "1a", 0.8484, 0.3484, 0.9491], ["F", "1a", 0.071, 0.4174, 0.7095], ["F", "1a", 0.4627, 0.5075, 0.921], ["F", "1a", 0.6737, 0.7445, 0.9263], ["F", "1a", 0.877, 0.1859, 0.7164]], "relaxed_in": "r²SCAN+rVV10", "starting_structure": "a measured one from the Crystallography Open Database"}, "ground_state": {"method": "r²SCAN+rVV10", "program": "dft", "energy_above_hull_meV_per_atom": 297, "magnetic_order": "none"}, "notes_on_the_results": {"notes": ["Without the coupling, neither edge is a threefold level that lies clear of the other bands, so no split-off energy is given.", "Spins at the valence edge: the band's two branches lie within 1 meV of each other. Near the zone-boundary point k = (0, 0.5, 0) they have no splitting that is linear in k, or one with a coefficient under 0.05 eV Å.", "Spins at the conduction edge: the band's two branches lie within 1 meV of each other. Near the zone-boundary point k = (0, 0.5, −0.5) they have no splitting that is linear in k, or one with a coefficient under 0.05 eV Å.", "The remaining notes are on the crystal's structure and ground state.", "Its volume ends 6% smaller than in the measured structure from which it began. The calculation leaves out thermal and zero-point expansion."]}, "run_times": {"this_property": ["r²SCAN single point, 2 runs (72 atoms): 29 s (18 k-points) and 51 s (60 k-points) on 16 vCPUs (Intel Xeon).", "r²SCAN single point with band energies, 2 runs (72 atoms, 18 k-points): 30 s (bands at 22 k-points) and 76 s (bands at 65 k-points) on 16 vCPUs (Intel Xeon).", "r²SCAN+SOC single point with band energies (72 atoms, 18 k-points, with a search for the band edges over many further k-points): 4.8 min on 16 vCPUs (Intel Xeon).", "Together these used 2.1 vCPU-hours."]}}